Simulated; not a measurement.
{"formula": "TiAu3Zn2", "space_group": "P4/mmm", "property": "electric field gradients and quadrupole couplings", "method": {"name": "r²SCAN", "program": "dft", "known_error": "In our tests on 74 crystals, none a known magnet or with a U, 83 quadrupole couplings lay typically 10% from the measured ones, but small ones can be far off, and in four salts with nearly degenerate d orbitals Fe's Mössbauer splittings were mostly 1.6 to 3 times too large."}, "notes": ["Spin–orbit coupling is left out, which can move the gradients at and beside Au. In our tests it moved some heavy elements' by next to nothing, and Bi's in Bi₂Se₃ by over half.", "The gradients are those of the magnetic state, whose order, uneven filling of the orbitals or slight distortion can give a site a gradient or an asymmetry that the structure's symmetry forbids.", "The remaining notes are on the crystal's structure and ground state.", "r²SCAN can give a metal moments that are too large, or that the real one lacks, and can choose the wrong order."], "caution": "Some of these results are doubtful; see the notes after them.", "values": {"sites": null}, "structure": {"cell": {"a": 3.068, "c": 10.262}, "sites": [["Ti", "1a", 0, 0, 0], ["Au", "1d", 0.5, 0.5, 0.5], ["Au", "2h", 0.5, 0.5, 0.1759], ["Zn", "2g", 0, 0, 0.3377]], "relaxed_in": "r²SCAN", "starting_structure": "a calculated one from the Alexandria database"}, "ground_state": {"method": "r²SCAN", "program": "dft", "energy_above_hull_meV_per_atom": 18, "magnetic_order": "antiferromagnetic", "kind_of_order_is_decided_in_this_method": false}, "notes_on_the_results": {"notes": ["The gradients are for atoms at rest. Vzz is the tensor's principal value of largest size, in 10²¹ V/m², and η its asymmetry. C_Q is the size of eQVzz/h, for ¹⁹⁷Au, which has spin 3/2 and Q = +547 mb (Stone, IAEA, INDC(NDS)-0833, 2021). A site's number counts its element's sites in the structure's order. None is given as a value, since a gradient at Au didn't settle.", "The gradient at Au1 didn't settle, since its Vzz of about +0.80 changes by 0.31 on a coarser mesh of k-points.", "The gradient at Au2 didn't settle, since its Vzz of about −1.03 changes by 0.54 on a coarser mesh of k-points.", "Vzz at other sites: Ti +2.26, Zn −0.21. Vzz at Zn is unsure, since it changes much with the k-points.", "At another element's site that isn't called unsure, a coarser mesh of k-points may change the gradient by up to a quarter, or by 0.04 × 10²¹ V/m² where it is small.", "The remaining notes are on the crystal's structure and ground state.", "The magnetic order is undecided, since the lowest states are too close to rank with confidence."]}, "run_times": {"this_property": ["r²SCAN single point with electric field gradients, 2 runs (12 atoms, spin-polarised, 800 eV cutoff): 27 s (512 k-points) and 77 s (968 k-points) on 16 vCPUs (AMD EPYC)."]}}